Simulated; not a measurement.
{"film": "amorphous SiBCN with 8% H", "guest": "Nb", "method": "Plane-wave PAW DFT in our DFT code, at Γ, in fixed periodic cells with one added atom of the guest. Many starts were proposed by a learned potential, and r²SCAN found every structure here, with a cutoff of 330 eV, coarse grids and a held total spin. Energies are single points at those structures, with a free spin and the program's search for lower electronic states, in r²SCAN, r²SCAN+rVV10 and PBEsol at 570 eV, and in HSE06 and DD-PBE0 at 510 eV. (The cutoffs are smooth, and the program's warnings quote their upper ends, 10% higher.) Another method may prefer another site, spin or path than r²SCAN's. DD-PBE0 is PBE0 with 1/ε∞ of exact exchange, here 0.27. A full shell with a wide gap was tested for a magnetic state only in r²SCAN. There is no spin–orbit coupling, and no thermal or zero-point term. A cell's highest filled and lowest empty Kohn–Sham levels are given where they lie at the guest, shifted for its images, which can put them outside the gap.", "cells": "The film is modelled by 5 periodic cells, with no surface, which were chosen from 12 for a low energy and a wide gap. Each was built from chosen groups, with no dangling bond, by Wooten, Winer and Weaire's bond switching on our own rough springs, at a chosen 2.3 g/cm³, so its chemistry is assumed, and a deposited film has more defects. The learned potential PET-MAD-S 1.6 then relaxed each, with or without a brief anneal, and kept whichever of 20 or more local disturbances lowered it, and r²SCAN+rVV10 relaxed it to zero stress. This record uses 3 of them. Once relaxed, the first has a threefold Si, a twofold B and two threefold C, and the second a twofold N.", "check_against_measurements": "We found no measured energy of solution or charge level to check these against. Ten ions' bonds in silica, two silicate glasses and As₂Se₃ were a mean of 3.7% from those in X-ray absorption, and mostly too long, which missed our mark of 3%. The measured ions have compensating charges nearby, which these lack, and six are in a glass of another composition.", "known_errors": "Cells scatter by a median 0.14 eV, and in 10 trials another seed's first search moved the stablest energy by a mean of 0.15 eV (each about 6% of a typical one), and at worst by 0.65 eV. In cells four times as large, 9 energies at charge +1 moved by a mean of 0.02 eV (about 1%), 16 at +2 by 0.10 eV (2%), and 10 at higher charges by 0.25 eV (5%), and at worst by 0.53 eV. About a tenth of charged sites have a potential that is centred away from the guest, and can be further off. VASP's r²SCAN, at the same structures, differed from 21 energies of solution by a mean of 0.04 eV (1.5%). A search twice as hard found a site over 0.1 eV lower for 16 of 81 charges, and ended that much higher for 3. Real films have rarer and deeper sites, and other defects, than a few small cells do, and their density may differ.", "film_alone": {"atoms_in_a_cell": {"Si": 28, "B": 24, "N": 54, "C": 8, "H": 10}, "density_g_per_cm3": 2.4, "r²SCAN_permittivity_at_Γ_as_a_median_of_three_cells": {"static": 6.78, "optical": 3.76}, "gap_at_Γ_eV": {"r²SCAN": 2.57, "r²SCAN+rVV10": 2.55, "PBEsol": 2.1, "HSE06": 3.32, "DD-PBE0": 4.23}, "flaws_summed_over_these_cells": {"Si with 3 bonds": 1, "Si with 5 bonds": 1, "B with 2 bonds": 1, "N with 4 bonds": 4, "C with 3 bonds": 2, "N with 2 bonds": 1, "B with 4 bonds": 2}}, "definitions": "An energy of solution is that of moving one atom from its own crystal (bcc Nb, relaxed in each semilocal method on a dense mesh), or from the vacuum, to the lowest site found in a cell. Any electrons go to or from the middle of that method's gap. A real contact sets another Fermi level, and each eV higher adds the charge × 1 eV, so a negative energy needn't mean that the metal dissolves. A charge is the whole cell's, and needn't be the guest's oxidation state. Its images are corrected by Kumagai and Oba's scheme. Charges from 0 to +4 were tried. A learned potential relaxed over 100 starts in a cell, in its voids and its bonds, and at each charge r²SCAN relaxed the lowest few and some others. The guest replaces no atom, so a slow reaction with the film could end lower. A charge has values only if r²SCAN leaves no loose electron, hole or spin in the film in at least half of the cells, though the film's own bonds may take up or give a pair of electrons. A level under 0 or over the gap lies in a band. Two of the film's atoms count as bonded up to 0.33 Å over their covalent radii's sum, unless both are Si, Ge, B or P and they share two or more N, O or C neighbours. A bond is listed as broken or made only if their distance also changes by over 0.5 Å, and a metal's contacts with metals, Si or Ge aren't listed.", "stablest_charge_at_mid-gap": {"r²SCAN": "+1", "r²SCAN+rVV10": "+1", "PBEsol": "0", "HSE06": "+1", "DD-PBE0": "+1"}, "its_mean_energy_of_solution_eV": {"from_its_crystal": {"r²SCAN+rVV10": -0.98, "PBEsol": -0.5}, "from_the_free_atom": {"r²SCAN": -7.28, "r²SCAN+rVV10": -7.74, "PBEsol": -8.21, "HSE06": -7.06, "DD-PBE0": -7.04}}, "references'_moments_μB": {"the_free_atom": 5.0}, "mean_charge_levels_over_the_valence_edge_eV": {"r²SCAN": {"+3/+1": 0.19, "+1/0": 1.37}, "r²SCAN+rVV10": {"+4/+3": -0.26, "+3/+1": 0.18, "+1/0": 1.37}, "PBEsol": {"+4/+3": -0.2, "+3/+1": 0.14, "+1/0": 1.05}, "HSE06": {"+4/+3": 0.14, "+3/+1": 0.85, "+1/0": 1.9}, "DD-PBE0": {"+4/+3": 0.57, "+3/+1": 1.33, "+1/0": 2.39}}, "methods_agree_on": {"the_stablest_charge": false, "the_sign_from_its_crystal": true, "the_sign_from_the_free_atom": true}, "by_charge": {"0": {"mean_from_its_crystal_eV": {"r²SCAN+rVV10": -0.89, "PBEsol": -0.5}, "mean_from_the_free_atom_eV": {"r²SCAN": -7.2, "r²SCAN+rVV10": -7.65, "PBEsol": -8.21, "HSE06": -6.82, "DD-PBE0": -6.77}, "r²SCAN_lowest_sites": {"cell 1": {"from_its_crystal_eV": -1.82, "film's_bonds_changed": {"broken": {"Si–N": 4, "B–C": 1}, "made": {"Si–C": 1, "Si–N": 2, "B–N": 1}}, "neighbours_Å": "N 2.11, N 2.12, N 2.18, N 2.33, Si 2.42, N 2.53", "guest's_Bader_charge_e": 1.72, "cell's_moment_μB": 1.0, "guest's_Hirshfeld_moment_μB": 0.71, "highest_filled_level": {"over_the_film's_valence_edge_eV": 0.95, "share_on_the_guest": 0.54}, "lowest_empty_level": {"over_the_film's_valence_edge_eV": 2.52, "share_on_the_guest": 0.43}}, "cell 2": {"film's_bonds_changed": {"broken": {"Si–N": 2, "B–N": 1}, "made": {"Si–N": 1}}, "neighbours_Å": "N 2.04, N 2.09, B 2.22, N 2.33, N 2.37", "guest's_Bader_charge_e": 1.68, "cell's_moment_μB": 1.0, "guest's_Hirshfeld_moment_μB": 0.83, "highest_filled_level": {"over_the_film's_valence_edge_eV": 0.98, "share_on_the_guest": 0.68}, "lowest_empty_level": {"over_the_film's_valence_edge_eV": 2.37, "share_on_the_guest": 0.45}}, "cell 3": {"film's_bonds_changed": {"broken": {"Si–N": 2, "B–C": 1}, "made": {"Si–N": 1, "Si–B": 1}}, "neighbours_Å": "N 1.93, B 2.14, N 2.29, N 2.41, C 2.41, N 2.51, N 2.54, N 2.90", "guest's_Bader_charge_e": 1.85, "cell's_moment_μB": 1.0, "guest's_Hirshfeld_moment_μB": 0.04}}}, "+1": {"mean_from_its_crystal_eV": {"r²SCAN+rVV10": -0.98, "PBEsol": -0.5}, "mean_from_the_free_atom_eV": {"r²SCAN": -7.28, "r²SCAN+rVV10": -7.74, "PBEsol": -8.2, "HSE06": -7.06, "DD-PBE0": -7.04}, "r²SCAN_lowest_sites": {"cell 1": {"charge_correction_in_that_eV": 0.16, "film's_bonds_changed": {"broken": {"Si–N": 4, "B–C": 1}, "made": {"Si–C": 1, "Si–N": 2, "B–N": 1}}, "neighbours_Å": "N 2.06, N 2.11, N 2.14, N 2.26, N 2.52, Si 2.55", "guest's_Bader_charge_e": 1.88, "cell's_moment_μB": 2.0, "guest's_Hirshfeld_moment_μB": 1.15, "highest_filled_level": {"over_the_film's_valence_edge_eV": 0.05, "share_on_the_guest": 0.54}, "lowest_empty_level": {"over_the_film's_valence_edge_eV": 1.03, "share_on_the_guest": 0.28}}, "cell 2": {"charge_correction_in_that_eV": 0.28, "film's_bonds_changed": {"broken": {"Si–N": 2, "B–N": 2}, "made": {"Si–N": 1, "Si–B": 1}}, "neighbours_Å": "N 2.04, N 2.07, N 2.09, N 2.34, N 2.85", "guest's_Bader_charge_e": 1.84, "cell's_moment_μB": 2.0, "guest's_Hirshfeld_moment_μB": 1.56, "highest_filled_level": {"over_the_film's_valence_edge_eV": 0.73, "share_on_the_guest": 0.66}, "lowest_empty_level": {"over_the_film's_valence_edge_eV": 2.05, "share_on_the_guest": 0.45}, "atoms_within_3.6_Å_of_the_guest_xyz": "N 0.27 -1.86 0.80; N -1.54 0.87 1.08; N 1.58 1.35 -0.25; N -1.00 1.68 -1.28; H -0.27 2.31 -0.93; B -1.01 0.70 2.41; N 1.99 -0.87 -1.85; Si -2.33 1.79 -0.12; B 2.14 2.06 0.84; B 1.15 -2.86 0.29; Si 2.57 0.79 -1.56; Si -0.82 -2.37 2.03; H 1.52 -0.99 -2.75; N -0.19 1.79 3.01; C -1.34 -0.81 3.19"}, "cell 3": {"charge_correction_in_that_eV": 0.34, "film's_bonds_changed": {"broken": {"Si–N": 2, "B–C": 1}, "made": {"Si–N": 1, "Si–B": 1}}, "neighbours_Å": "N 1.93, B 2.13, N 2.27, C 2.42, N 2.47, N 2.51, N 2.54, N 2.91", "guest's_Bader_charge_e": 1.84, "cell's_moment_μB": 0, "highest_filled_level": {"over_the_film's_valence_edge_eV": -0.29, "share_on_the_guest": 0.33}, "atoms_within_3.6_Å_of_the_guest_xyz": "N 0.60 0.33 -1.81; B 0.19 -1.16 -1.78; N 1.23 -1.72 -0.84; C 2.10 0.85 0.84; N -2.00 1.12 0.92; N -0.87 -2.19 0.85; N 0.28 2.52 0.15; B 1.71 2.13 -0.01; Si -0.69 2.34 1.55; N -1.83 1.77 -1.40; Si 1.51 0.42 2.54; N 0.66 -1.10 2.71; Si 0.68 -3.05 0.11; Si -0.96 -1.57 2.60; B 1.75 0.63 -2.59; B -2.70 1.80 -0.21; N 0.13 1.56 2.90; Si -0.75 3.13 -1.18; N -1.76 -0.07 3.01; B -2.56 0.87 2.26; H 1.32 -1.88 2.68; Si 2.91 -1.55 -1.37; Si -2.03 0.76 -2.85"}}}, "+2": {"mean_from_its_crystal_eV": {"r²SCAN": 0.3, "r²SCAN+rVV10": 0.18, "PBEsol": 0.47}, "mean_from_the_free_atom_eV": {"r²SCAN": -6.12, "r²SCAN+rVV10": -6.58, "PBEsol": -7.23, "HSE06": -6.15, "DD-PBE0": -6.15}, "r²SCAN_lowest_sites": {"cell 1": {"from_its_crystal_eV": -0.61, "charge_correction_in_that_eV": 0.83, "film's_bonds_changed": {"broken": {"Si–N": 4, "B–C": 1}, "made": {"Si–C": 2, "Si–N": 2, "B–N": 1}}, "neighbours_Å": "N 1.90, N 2.09, N 2.15, N 2.26, Si 2.53, N 2.61", "guest's_Bader_charge_e": 2.04, "cell's_moment_μB": 1.0, "guest's_Hirshfeld_moment_μB": 0.77, "highest_filled_level": {"over_the_film's_valence_edge_eV": -0.08, "share_on_the_guest": 0.64}, "lowest_empty_level": {"over_the_film's_valence_edge_eV": 1.05, "share_on_the_guest": 0.47}}, "cell 2": {"charge_correction_in_that_eV": 1.0, "film's_bonds_changed": {"broken": {"Si–N": 3, "B–C": 1, "B–N": 2, "N–H": 1}, "made": {"Si–N": 2, "Si–B": 1, "B–N": 3, "N–H": 1}}, "neighbours_Å": "N 2.07, N 2.13, N 2.23, N 2.31, N 2.38", "guest's_Bader_charge_e": 1.84, "cell's_moment_μB": 1.0, "guest's_Hirshfeld_moment_μB": 1.53, "highest_filled_level": {"over_the_film's_valence_edge_eV": -0.08, "share_on_the_guest": 0.66}}, "cell 3": {"from_its_crystal_eV": 0.95, "charge_correction_in_that_eV": 1.14, "film's_bonds_changed": {"broken": {"Si–N": 2, "B–C": 1}, "made": {"Si–N": 1, "Si–B": 1}}, "neighbours_Å": "N 1.97, N 2.28, C 2.34, N 2.48, N 2.50, N 2.52, N 2.62", "guest's_Bader_charge_e": 2.03, "cell's_moment_μB": 1.0, "guest's_Hirshfeld_moment_μB": 0.6, "lowest_empty_level": {"over_the_film's_valence_edge_eV": -0.14, "share_on_the_guest": 0.4}, "atoms_within_3.6_Å_of_the_guest_xyz": "N 0.50 0.25 -1.89; N 1.13 -1.75 -0.94; B 0.18 -1.21 -1.94; C 2.04 0.88 0.74; N -2.05 1.12 0.84; N -0.95 -2.20 0.72; N 0.21 2.51 0.06; N 0.59 -1.02 2.34; B 1.65 2.16 -0.11; Si -0.77 2.37 1.48; Si 1.47 0.48 2.46; N -1.89 1.76 -1.49; Si -1.04 -1.55 2.47; H 1.25 -1.81 2.23; Si 0.59 -3.10 0.00; B 1.68 0.63 -2.66; N 0.06 1.58 2.81; B -2.76 1.79 -0.30; N -1.82 -0.07 2.93; Si -0.82 3.13 -1.27; B -2.62 0.87 2.18; Si 2.85 -1.56 -1.46"}}}, "+3": {"mean_from_its_crystal_eV": {"r²SCAN+rVV10": 1.22, "PBEsol": 1.32}, "mean_from_the_free_atom_eV": {"r²SCAN+rVV10": -5.55, "PBEsol": -6.39, "HSE06": -5.44, "DD-PBE0": -5.47}, "r²SCAN_lowest_sites": {"cell 1": {"from_its_crystal_eV": 0.94, "charge_correction_in_that_eV": 1.96, "film's_bonds_changed": {"broken": {"Si–N": 4, "B–C": 1}, "made": {"Si–C": 2, "Si–N": 2, "B–N": 1}}, "guest's_Bader_charge_e": 2.32, "cell's_moment_μB": 0, "lowest_empty_level": {"over_the_film's_valence_edge_eV": -0.38, "share_on_the_guest": 0.63}, "atoms_within_3.6_Å_of_the_guest_xyz": "N 0.27 0.60 -1.76; N -1.56 1.23 0.36; N 0.60 -1.55 1.27; N 0.95 1.51 1.30; N 2.20 -0.79 -1.01; Si -1.76 -1.81 -0.62; H 1.16 1.05 2.18; H 1.73 -1.60 -1.42; Si -0.67 2.37 1.40; Si 2.06 0.62 -1.94; B -0.32 -2.55 1.67; N 2.39 2.07 -1.09; N -1.00 -3.17 0.48; Si 2.52 2.20 0.62; Si 2.14 -1.78 2.04; Si -0.21 1.06 -3.32; Si -3.09 1.72 -0.39"}, "cell 2": {"from_its_crystal_eV": 0.84, "charge_correction_in_that_eV": 1.72, "film's_bonds_changed": {"broken": {"Si–N": 2}, "made": {"Si–N": 2, "B–N": 1}}, "guest's_Bader_charge_e": 1.89, "cell's_moment_μB": 2.0, "guest's_Hirshfeld_moment_μB": 1.48, "highest_filled_level": {"over_the_film's_valence_edge_eV": -0.21, "share_on_the_guest": 0.61}}, "cell 3": {"charge_correction_in_that_eV": 2.01, "film's_bonds_changed": {"broken": {"Si–N": 1, "Si–C": 1, "B–C": 1}, "made": {"Si–N": 2, "B–N": 2}}, "neighbours_Å": "N 2.20, C 2.36, N 2.36, N 2.37, N 2.41, B 2.48, C 2.56", "guest's_Bader_charge_e": 1.8, "cell's_moment_μB": 2.0, "guest's_Hirshfeld_moment_μB": 1.54, "highest_filled_level": {"over_the_film's_valence_edge_eV": -1.2, "share_on_the_guest": 0.63}, "lowest_empty_level": {"over_the_film's_valence_edge_eV": 0.54, "share_on_the_guest": 0.58}, "atoms_within_3.6_Å_of_the_guest_xyz": "N 1.58 -1.13 -1.04; C 0.09 0.40 -2.32; N -2.35 0.16 -0.19; N 1.89 0.01 1.44; N 1.58 1.68 -0.69; B 0.61 -1.01 -2.14; B -2.10 -0.98 0.90; C -1.35 -2.14 0.40; B 0.96 1.62 -2.03; Si 2.83 0.84 0.18; B 1.31 0.89 2.53; B -1.67 -2.53 -1.04; N 0.37 0.09 3.25; N -1.96 -1.63 -2.15; Si -2.88 -0.20 -1.84; Si 2.18 -2.68 -0.49; N -2.79 -0.50 2.12; B -1.10 0.41 -3.35"}}}, "+4": {"mean_from_its_crystal_eV": {"r²SCAN": 2.88, "r²SCAN+rVV10": 2.75, "PBEsol": 2.57}, "mean_from_the_free_atom_eV": {"r²SCAN": -3.54, "r²SCAN+rVV10": -4.01, "PBEsol": -5.13, "HSE06": -3.92, "DD-PBE0": -3.93}, "r²SCAN_lowest_sites": {"cell 1": {"from_its_crystal_eV": 3.63, "charge_correction_in_that_eV": 3.34, "film's_bonds_changed": {"broken": {"Si–N": 4, "B–C": 1}, "made": {"Si–C": 2, "Si–N": 2, "B–N": 1}}, "neighbours_Å": "N 1.88, N 2.04, N 2.10, N 2.20, N 2.54, Si 2.59", "guest's_Bader_charge_e": 2.32, "cell's_moment_μB": 1.0, "atoms_within_3.6_Å_of_the_guest_xyz": "N 0.26 0.62 -1.76; N -1.59 1.22 0.36; N 0.64 -1.56 1.25; N 0.92 1.51 1.31; N 2.20 -0.78 -1.02; Si -1.76 -1.80 -0.62; H 1.12 1.04 2.19; H 1.73 -1.60 -1.42; Si -0.70 2.37 1.40; Si 2.05 0.63 -1.94; B -0.31 -2.54 1.67; N 2.39 2.07 -1.07; N -1.00 -3.16 0.48; Si 2.49 2.18 0.65; Si 2.16 -1.77 2.05; Si -0.22 1.09 -3.32; Si -3.10 1.74 -0.41"}, "cell 2": {"from_its_crystal_eV": 2.41, "charge_correction_in_that_eV": 3.23, "film's_bonds_changed": {"broken": {"Si–N": 2}, "made": {"Si–N": 2, "B–N": 1}}, "neighbours_Å": "N 1.97, N 2.19, N 2.20, N 2.26, N 2.32, N 2.35", "guest's_Bader_charge_e": 2.2, "cell's_moment_μB": 1.0, "guest's_Hirshfeld_moment_μB": 0.8, "highest_filled_level": {"over_the_film's_valence_edge_eV": -1.73, "share_on_the_guest": 0.64}, "lowest_empty_level": {"over_the_film's_valence_edge_eV": -0.4, "share_on_the_guest": 0.58}, "atoms_within_3.6_Å_of_the_guest_xyz": "N -1.19 0.04 -1.56; N -0.48 -1.96 0.86; N 1.81 0.90 -0.86; N -0.56 2.14 -0.43; N 1.29 -1.42 -1.29; N -1.80 0.23 1.49; B 1.99 -0.23 -1.85; B 0.88 -2.19 1.38; H -0.72 -2.66 0.16; B -1.71 -1.49 1.69; B -1.44 -1.22 -2.20; Si -2.10 1.52 -1.30; Si 0.89 2.33 -1.55; N 1.37 -1.17 2.33; B 0.46 -2.54 -2.00; Si 2.63 -2.14 -0.33; Si -1.55 1.48 2.67; Si -3.41 -0.03 0.85; N -2.99 -1.72 0.83"}, "cell 3": {"from_its_crystal_eV": 2.6, "charge_correction_in_that_eV": 2.3, "film's_bonds_changed": {"broken": {"Si–N": 2, "Si–C": 1, "B–N": 3}, "made": {"Si–N": 3, "B–N": 2}}, "neighbours_Å": "N 2.06, N 2.08, N 2.11, N 2.14, C 2.23, N 2.43", "guest's_Bader_charge_e": 2.15, "cell's_moment_μB": 1.0, "guest's_Hirshfeld_moment_μB": 0.46, "highest_filled_level": {"over_the_film's_valence_edge_eV": -0.5, "share_on_the_guest": 0.33}}}}}, "doubts": ["Some of these results are doubtful; see the notes after them."], "notes_on_the_results": {"doubts": ["No lower charge than the stablest was tried.", "At charge 0 in cell 1, the guest binds to or undoes a flaw of the cell's own (C with 3 bonds, N with 4 bonds, Si with 3 bonds, Si with 5 bonds), which may hold some of the charge, and may be rarer in a real film.", "At charge 0 in cell 2, a site that was lower only by the film's own settling was passed over.", "At charge 0 in cell 3, in PBEsol, an electron lies in the film, away from the guest.", "At charge 0 in cell 3, in r²SCAN, r²SCAN+rVV10, HSE06 and DD-PBE0, much of the spin lies in the film, away from the guest.", "At charge 0 in cell 3, the guest binds to or undoes a flaw of the cell's own (N with 4 bonds), which may hold some of the charge, and may be rarer in a real film.", "At charge 0, the cells' sites rank quite differently in PBEsol than in r²SCAN, so the mean there is probably too high, and its levels unsure.", "At charge +1 in cell 1, the guest binds to or undoes a flaw of the cell's own (C with 3 bonds, N with 4 bonds, Si with 3 bonds, Si with 5 bonds), which may hold some of the charge, and may be rarer in a real film.", "At charge +1 in cell 2, a site that was lower only by the film's own settling was passed over.", "At charge +1 in cell 3, the guest binds to or undoes a flaw of the cell's own (N with 4 bonds), which may hold some of the charge, and may be rarer in a real film.", "At charge +1, the cells' sites rank quite differently in PBEsol than in r²SCAN, so the mean there is probably too high, and its levels unsure.", "At charge +2 in cell 1, the guest binds to or undoes a flaw of the cell's own (C with 3 bonds, N with 4 bonds, Si with 3 bonds, Si with 5 bonds), which may hold some of the charge, and may be rarer in a real film.", "At charge +2 in cell 2, in PBEsol, a hole lies in the film, or in a new bond between its anions.", "At charge +2 in cell 2, the guest binds to or undoes a flaw of the cell's own (N with 2 bonds), which may hold some of the charge, and may be rarer in a real film.", "At charge +2 in cell 2, the film ends 1.55 eV lower in r²SCAN once the guest is taken out again, and that gain isn't counted.", "At charge +2 in cell 3, the guest binds to or undoes a flaw of the cell's own (N with 4 bonds), which may hold some of the charge, and may be rarer in a real film.", "At charge +2, the cells' sites rank quite differently in PBEsol and DD-PBE0 than in r²SCAN, so the mean there is probably too high, and its levels unsure.", "At charge +3 in cell 1, the guest binds to or undoes a flaw of the cell's own (C with 3 bonds, N with 4 bonds, Si with 3 bonds, Si with 5 bonds), which may hold some of the charge, and may be rarer in a real film.", "At charge +3 in cell 2, the guest binds to or undoes a flaw of the cell's own (N with 2 bonds), which may hold some of the charge, and may be rarer in a real film.", "At charge +3 in cell 2, a site that was lower only by the film's own settling was passed over.", "At charge +4 in cell 1, in r²SCAN, r²SCAN+rVV10, PBEsol, HSE06 and DD-PBE0, a hole lies in the film, or in a new bond between its anions.", "At charge +4 in cell 1, the guest binds to or undoes a flaw of the cell's own (C with 3 bonds, N with 4 bonds, Si with 3 bonds, Si with 5 bonds), which may hold some of the charge, and may be rarer in a real film.", "At charge +4 in cell 2, the guest binds to or undoes a flaw of the cell's own (N with 2 bonds), which may hold some of the charge, and may be rarer in a real film.", "At charge +4 in cell 3, the guest binds to or undoes a flaw of the cell's own (B with 4 bonds), which may hold some of the charge, and may be rarer in a real film."]}, "run_times": ["the guest's starting places, by geometry alone, 3 runs: 11 to 12 s each on 4 vCPUs (AMD EPYC 9755).", "relaxations with a learned potential, and not DFT, 30 runs (125 atoms): 5 to 35 s each on one shared H100.", "relaxations at each charge, in r²SCAN at the searches' cutoff, in our DFT code, 3 runs (125 atoms): 231 to 300 s each on one H100.", "single points in r²SCAN, then r²SCAN+rVV10, then PBEsol, with the search for lower states, in our DFT code, 18 runs (124 to 125 atoms): 41 to 683 s each on 8 vCPUs (AMD EPYC, AMD EPYC 9755).", "single points in HSE06, then DD-PBE0, with the search for lower states, in our DFT code, 3 runs (124 atoms): 13 to 15 s each on one H200.", "relaxations of the film with the guest taken out, in r²SCAN at the searches' cutoff, in our DFT code, 8 runs (124 atoms): 61 to 1,157 s each on 4 vCPUs (AMD EPYC, AMD EPYC 9755, Intel Xeon).", "single points in r²SCAN, with the search for lower states, in our DFT code, 8 runs (124 atoms): 40 to 351 s each on 8 vCPUs (AMD EPYC 9755).", "single points in HSE06, then DD-PBE0, with the search for lower states, in our DFT code, 15 runs (125 atoms): 23 to 59 s each on one H100.", "relaxations at each charge, in r²SCAN at the searches' cutoff, in our DFT code (125 atoms): 2,161 s on 4 vCPUs (AMD EPYC 9755).", "the free atom in r²SCAN, in our DFT code (1 atoms): 62 s on 8 vCPUs (AMD EPYC).", "the free atom in r²SCAN+rVV10, in our DFT code (1 atoms): 88 s on 8 vCPUs (AMD EPYC).", "the free atom in PBEsol, in our DFT code (1 atoms): 135 s on 8 vCPUs (AMD EPYC).", "the free atom in HSE06, in our DFT code (1 atoms): 79 s on 8 vCPUs (AMD EPYC).", "the free atom in DD-PBE0, in our DFT code (1 atoms): 92 s on 8 vCPUs (AMD EPYC 9755).", "the guest's own crystal, relaxed in r²SCAN, in our DFT code (1 atoms): 11 s on 8 vCPUs (AMD EPYC).", "the guest's own crystal, relaxed in r²SCAN+rVV10, in our DFT code (1 atoms): 13 s on 8 vCPUs (AMD EPYC).", "the guest's own crystal, relaxed in PBEsol, in our DFT code (1 atoms): 10 s on 8 vCPUs (AMD EPYC)."]}